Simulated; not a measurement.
{"property": "core-level binding energies and their shifts (XPS)", "surface": "bare Ir(111)", "species": "ZnMe2 (dimethylzinc), after a reaction on the surface. It is split into CH3Zn (bonded to the surface's Ir) and CH3 (bonded to the surface's Ir). Within the adsorbate 1 Zn–C bond opened.", "structure_from": "r²SCAN+rVV10 in our DFT code relaxed it, after a search with a learned potential. That search was for the whole adsorbate and met this product on the way, so other products may lie lower, and the barrier to it wasn't calculated. In that functional it lies at -2.38 eV from the clean slab and the free adsorbate.", "series": ["Core levels of the products of the adsorption of ZnMe2 on the close-packed faces of bare metals, changing the metal"], "slab": "The slab was cut from the bulk crystal, with 4 atomic layers. The lowest 2 are held at the bulk's places. Here its cell has 64 Ir, Zn, 2 C and 6 H in all, on 1.02 nm², which makes 0.98 of the added species per nm².", "definition": "A binding energy is the energy that takes one electron out of that atom's core shell, with the other electrons relaxed and the nuclei held, as in the main line of an X-ray photoelectron spectrum (XPS). It counts from the Fermi level. For a shift from a gas, the clean face's work function is added. A shift is this line less the other, so that a positive one is a higher binding energy. Its initial-state part is the change in the depth of the shell's Kohn–Sham level without a hole, and its final-state part is the rest, which is negative where the hole is better screened. Satellites, multiplets and vibrations are left out.", "method": "Plane-wave PAW DFT in VASP 6.6.1, in r²SCAN, RPBE and PBEsol, all on that one structure, with a cutoff of 450 eV, real-space projectors, Gaussian smearing of 0.15 eV, a shifted 3×3 mesh, and the Coulomb kernel cut off across the vacuum. The PAW files are Ir, Zn, C and H. Each energy is the difference of two self-consistent total energies, with and without the hole (ΔSCF). The hole is spherical and has no spin, and the rest of the core is frozen. The runs have no spin. The electron goes to the Fermi level. Our own classical correction, for a charge and its mirror image with the calculated dipole, takes out the repulsion of the hole's periodic images. Charges are Bader's, from critic2, and count the hole's own. They're only a rough guide to a shift, since a hole makes its atom's basin swell, and the border between two atoms of one element moves easily. So a species' gain of Bader electrons overstates what the hole draws from the slab, most of all where its atom is bonded to the surface. A bond here is a distance within about 0.4 Å of the sum of two covalent radii.", "scale": "The calculation gives only differences, so each functional is made to match one measured line of each element, which no shift depends on: Zn 2p3/2 at 1021.8 eV from the Fermi level in zinc (as given by the X-Ray Data Booklet); C 1s at 290.84 eV in CH4 gas (as given by Wang and Chong, 2025); Ir 4f7/2 at 60.8 eV from the Fermi level in iridium (as given by the X-Ray Data Booklet).", "known_errors": "Our lab check was on faces of metals, clean and with atoms or small molecules. r²SCAN missed 19 measured shifts of the substrate's own top atoms by 0.07 eV on average, or 20% of their mean size (RPBE by 0.06 eV and PBEsol by 0.06 eV), and by 0.1 at most, and had the right sign in 15 of the 15 of 0.2 eV or more. It missed 34 binding energies by 0.20 eV on average, or 0.05% (RPBE by 0.26 eV and PBEsol by 0.27 eV), and by 0.7 at most. In a change of those from one species or surface to another it missed by 0.29 eV, or 23% of the changes' mean size. That met our own marks. It had no case like this one, with such a species on this sort of substrate, so these values' errors may be larger. The scale of Zn is set in a metallic crystal, and carries over to other materials less well. On such scales r²SCAN's binding energies of gases were off from measurements by -0.1 to +0.1 eV for Sn, -1.2 to -0.3 eV for Ti, -1.1 to -0.3 eV for Cr, +0.3 to +0.4 eV for Fe and +0.2 to +0.9 eV for Co (at most 0.3%), and no other element was tested. A distance between such a line and another element's has that error too, and shifts between like compounds should be surer. On the molecules by which we chose the PAW files, r²SCAN's shifts differed on average from those of all-electron PySCF, whose whole core relaxes, by 0.14 eV for Zn (6%; 3 molecules; 0.29 eV in the final-state part alone) and 0.05 eV for C (1%; 10 molecules; 0.03 eV in the final-state part alone). No all-electron calculation has tested the frozen core of Ir. In tests on Al, Cu or Ru, a line moved by 0.02 eV on average and 0.07 at most with the holes twice as far apart, at the same coverage (6 holes, in PBEsol); by 0.01 eV on average and 0.02 at most with a finer k-mesh (6 holes, in PBEsol); by 0.04 eV on average and 0.14 at most with a cutoff of 600 eV and exact projectors (6 holes, in r²SCAN). At the top of a tall species the holes' distance moved one by 0.11 eV. No thicker slab of a metal was tested. No shift of a surface species from a free molecule was checked against measurements, and such a one also has the error of the face's vacuum level. The lines are for this coverage, and include the field of the species in the other cells. In three PBEsol tests outside metals, a quarter of the coverage moved a line by 0.14 to 0.37 eV, or 14 to 27% of the species' change to the vacuum level. A line also depends on its structure: bonds 0.02 Å shorter moved one molecule's Hf 4f by 0.22 eV.", "substrate": {"about": "Its own lines are of a hole in a supercell of 64 atoms of the bulk crystal, at the slab's calculated lattice. The scales' crystals have lattices of their own, so even a pure metal's line can differ a little from the one that sets its scale.", "binding_energy_eV": {"Ir 4f7/2": {"r²SCAN": 60.81, "RPBE": 60.81, "PBEsol": 60.81}}, "clean_face's_work_function_eV": {"r²SCAN": 5.56, "RPBE": 5.35, "PBEsol": 5.64}, "work_function_with_the_species_in_r²SCAN_eV": 5.35}, "lines": [{"line": "Zn 2p3/2", "atom": "Zn1", "which_is": "Zn in CH3Zn, bonded to C, and to 3 Ir of the surface", "atoms_like_it_with_itself": 1, "bond_lengths_ang": {"C": [1.93], "surface Ir": [2.59, 2.65, 2.65]}, "height_over_the_clean_face's_outermost_heavy_atom_ang": 2.1, "binding_energy_eV": {"r²SCAN": 1020.74, "RPBE": 1020.79, "PBEsol": 1020.78}, "shifts": [{"from": "free ZnMe2's Zn bonded to 2 C", "eV": {"r²SCAN": -2.38, "RPBE": -2.42, "PBEsol": -2.24}, "initial-state_part_in_r²SCAN_eV": 0.78, "final-state_part_in_r²SCAN_eV": -3.16}], "in_r²SCAN": {"bader_charge_without_and_with_the_hole_e": [0.65, 1.04], "species'_gain_of_bader_electrons_with_the_hole": 0.66, "correction_for_the_hole's_images_already_included_eV": -0.01}}, {"line": "C 1s", "atom": "C2", "which_is": "C in CH3, bonded to 3 H, and to Ir of the surface", "atoms_like_it_with_itself": 1, "bond_lengths_ang": {"H": [1.09, 1.09, 1.09], "surface Ir": [2.11]}, "height_over_the_clean_face's_outermost_heavy_atom_ang": 2.2, "binding_energy_eV": {"r²SCAN": 282.57, "RPBE": 282.69, "PBEsol": 282.7}, "shifts": [{"from": "free ZnMe2's C bonded to 3 H and Zn", "eV": {"r²SCAN": -1.42, "RPBE": -1.5, "PBEsol": -1.35}, "initial-state_part_in_r²SCAN_eV": 1.51, "final-state_part_in_r²SCAN_eV": -2.93}], "in_r²SCAN": {"bader_charge_without_and_with_the_hole_e": [-0.16, -1.11], "species'_gain_of_bader_electrons_with_the_hole": 0.72, "correction_for_the_hole's_images_already_included_eV": -0.02}}, {"line": "C 1s", "atom": "C3", "which_is": "C in CH3Zn, bonded to 3 H and Zn", "atoms_like_it_with_itself": 1, "bond_lengths_ang": {"H": [1.09, 1.09, 1.09], "Zn": [1.93]}, "height_over_the_clean_face's_outermost_heavy_atom_ang": 4.0, "doubt": "The hole draws much of an electron from the slab, although it lies over 4 Å above the surface. That state may be weak in a spectrum, whose main line would then lie higher.", "binding_energy_eV": {"r²SCAN": 282.59, "RPBE": 282.75, "PBEsol": 282.74}, "shifts": [{"from": "free ZnMe2's C bonded to 3 H and Zn", "eV": {"r²SCAN": -1.41, "RPBE": -1.45, "PBEsol": -1.3}, "initial-state_part_in_r²SCAN_eV": 0.72, "final-state_part_in_r²SCAN_eV": -2.13}], "in_r²SCAN": {"bader_charge_without_and_with_the_hole_e": [-0.37, -1.17], "species'_gain_of_bader_electrons_with_the_hole": 0.59, "correction_for_the_hole's_images_already_included_eV": -0.23}}, {"line": "Ir 4f7/2", "atom": "Ir4", "which_is": "surface Ir bonded to 9 Ir, and to C of the species", "atoms_like_it_with_itself": 1, "bond_lengths_ang": {"Ir": "2.72 to 2.77", "species C": [2.11]}, "height_over_the_clean_face's_outermost_heavy_atom_ang": 0.1, "binding_energy_eV": {"r²SCAN": 60.48, "RPBE": 60.49, "PBEsol": 60.48}, "shifts": [{"from": "the substrate's own line", "eV": {"r²SCAN": -0.33, "RPBE": -0.32, "PBEsol": -0.32}, "initial-state_part_in_r²SCAN_eV": -0.43, "final-state_part_in_r²SCAN_eV": 0.1}], "in_r²SCAN": {"bader_charge_without_and_with_the_hole_e": [0.08, -0.11], "correction_for_the_hole's_images_already_included_eV": 0.0}}, {"line": "Ir 4f7/2", "atom": "Ir5", "which_is": "surface Ir bonded to 9 Ir, and to Zn of the species", "atoms_like_it_with_itself": 3, "bond_lengths_ang": {"Ir": "2.68 to 2.76", "species Zn": [2.65]}, "height_over_the_clean_face's_outermost_heavy_atom_ang": 0.0, "binding_energy_eV": {"r²SCAN": 60.29, "RPBE": 60.3, "PBEsol": 60.31}, "shifts": [{"from": "the substrate's own line", "eV": {"r²SCAN": -0.52, "RPBE": -0.51, "PBEsol": -0.49}, "initial-state_part_in_r²SCAN_eV": -0.53, "final-state_part_in_r²SCAN_eV": 0.01}], "in_r²SCAN": {"bader_charge_without_and_with_the_hole_e": [-0.15, -0.3], "correction_for_the_hole's_images_already_included_eV": 0.0}}], "agreement_of_the_functionals": {"shifts_whose_sign_they_agree_on": 5, "shifts_whose_sign_they_disagree_on": 0, "their_mean_span": "0.10 eV, or 8% of the shifts' mean size"}, "clean_face's_top_atoms'_binding_energies_in_r²SCAN_eV": ["Ir bonded to 9 Ir, 0.0 Å deep: 60.34", "Ir bonded to 12 Ir, 2.2 Å deep: 60.96"], "structure": {"about": "In Å, with z along the outward normal. The atoms with lines are numbered, and the rest of the species and the slab's nearest atoms follow.", "cell_ang": [[10.844, 0.0, 0.0], [-5.422, 9.391, 0.0], [0.0, 0.0, 22.0]], "atoms": ["Zn1 0.00 0.00 0.00", "C2 -2.93 -1.68 0.13", "C3 -0.05 -0.03 1.93", "Ir4 -2.79 -1.61 -1.98", "Ir5 -0.05 -1.63 -2.09", "H -2.07 -2.21 0.52", "H -3.84 -2.19 0.43", "H -2.95 -0.66 0.51", "H -0.11 -1.06 2.28", "H 0.85 0.44 2.33", "H -0.93 0.52 2.28", "Ir 1.31 0.76 -2.10", "Ir -1.44 0.76 -2.10", "Ir -0.07 -3.16 -4.29", "Ir -1.43 -0.83 -4.26", "Ir 1.28 -0.82 -4.28", "Ir 1.29 -3.95 -2.12", "Ir -1.41 -3.96 -2.12", "Ir 2.65 -1.61 -2.11", "Ir -5.51 -1.61 -2.12", "Ir -4.14 -3.97 -2.12", "Ir -4.14 0.76 -2.12", "Ir -4.12 -0.83 -4.26", "Ir -2.77 -3.15 -4.27"]}, "run_times": ["the ground state of a slab in VASP, in PBEsol and then RPBE and then r²SCAN (73 atoms): 3,122 s on 16 vCPUs (Intel Xeon).", "a core hole of a slab in VASP, in PBEsol and then RPBE and then r²SCAN, 5 runs (73 atoms): 1,422 to 2,562 s each on 16 vCPUs (AMD EPYC)."]}